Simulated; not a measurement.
{"formula": "Cs4CuAgAs2", "space_group": "C2/m", "property": "lattice thermal conductivity", "of": {"temperature_K": 300}, "method": {"name": "the phonons' Boltzmann equation with three-phonon, four-phonon and isotope scattering, and wave-like tunnelling between branches, on forces from r²SCAN+rVV10", "program": "The DFT code, phono3py 4.13 and FourPhonon 1.3, with our own scripts for the force constants", "known_error": "In our test of r²SCAN near 300 K on 7 crystals with such strongly damped phonons, it was typically a factor of 1.4 from the measured value, and mostly too low."}, "notes": ["Cu and Ag are ordered here on sites with like surroundings, over which a real sample may mix them at random. The conductivity is the ordered model's. Scattering by disorder is left out, so the disordered alloy's may be several times lower, above all where it mixes unlike masses.", "The conductivity is a mean over directions, for the perfect lattice as it is at 0 K, whether or not that survives to this temperature.", "The force constants were fitted to the forces in 178 randomly displaced supercells, with Born charges found by perturbation theory with r²SCAN.", "The strongest bonds set the cubic forces' share, which says little of a loosely held atom.", "The carriers' medians are weighted by the heat that each mode carries, and that of the free path needn't be the product of the other two. These medians follow whichever modes still carry the heat, so more scattering can raise them.", "Branches are counted from the lowest at each wavevector.", "The phonons' mesh has 1,386 wavevectors, and a listed mode's share of the heat is that of all its equivalent wavevectors together. The modes nearest Γ also stand for the longer waves that the mesh misses, so their shares, and those of the lowest frequencies, depend on the mesh. The four-phonon rates are sampled at random, so the lifetime and share of a mode that is scattered mostly that way can be far off.", "Tunnelling between branches is in the conductivity, and is left out of the shares of the heat and of the medians.", "Wavevectors q are in the reciprocal axes of the conventional cell.", "The remaining notes are on the crystal's structure and ground state.", "The gap in r²SCAN+rVV10 is typically 20 to 30% too narrow, by our tests."], "caution": "Some of these results are doubtful; see the notes after them.", "values": {"conductivity_W_per_m_K": 0.7, "conductivity_by_axis_W_per_m_K": {"a": 0.67, "b": 0.68, "c": 0.75}, "isotopically_pure_conductivity_W_per_m_K": 0.7, "conductivity_in_100_nm_grains_W_per_m_K": 0.62, "conductivity_by_axis_within_one_100_nm_grain_W_per_m_K": {"a": 0.59, "b": 0.6, "c": 0.68}, "frequency_below_which_heat_is_carried_in_100_nm_grains_cm-1": {"50%": 28, "90%": 66}, "percent_of_heat_by_the_lowest_three_branches_in_100_nm_grains": 65, "lattice_thermal_diffusivity_mm2_per_s": 0.6, "isochoric_heat_capacity_MJ_per_m3_K": 1.17, "heat_carriers": {"median_free_path_nm": 7.7, "median_speed_km_per_s": 1.5, "median_lifetime_ps": 4.8, "percent_of_heat_capacity_that_carries_half_the_heat": 2.1}, "frequency_below_which_heat_is_carried_cm-1": {"50%": 26, "90%": 64}, "percent_of_heat_by_frequency_cm-1": {"0 to 10": 7, "10 to 20": 27, "20 to 30": 26, "30 to 40": 12, "40 to 50": 8, "50 to 60": 7, "60 to 70": 7, "70 to 80": 3, "over 80": 3}, "percent_of_heat_by_branch": {"1": 23, "2": 26, "3": 21, "4": 3, "5": 3, "6": 2, "7 to 24": 23}, "modes_that_carry_the_most_heat": [{"branch": 3, "at": "q = (0, 1/7, 0)", "equivalent_wavevectors": 2, "frequency_cm-1": 12, "speed_km_per_s": 2.9, "lifetime_ps": 37, "percent_of_heat": 1.9}, {"branch": 3, "at": "q = (1/9, 0, 0)", "equivalent_wavevectors": 2, "frequency_cm-1": 12, "speed_km_per_s": 2.5, "lifetime_ps": 36, "percent_of_heat": 1.7}, {"branch": 3, "at": "q = (0, 1/7, 1/11)", "equivalent_wavevectors": 4, "frequency_cm-1": 15, "speed_km_per_s": 2.4, "lifetime_ps": 18, "percent_of_heat": 1.2}, {"branch": 1, "at": "q = (1/9, 1/7, 0)", "equivalent_wavevectors": 4, "frequency_cm-1": 10, "speed_km_per_s": 1.9, "lifetime_ps": 27, "percent_of_heat": 1.2}, {"branch": 3, "at": "q = (0, 0, 1/11)", "equivalent_wavevectors": 2, "frequency_cm-1": 11, "speed_km_per_s": 2.4, "lifetime_ps": 26, "percent_of_heat": 1.1}, {"branch": 2, "at": "q = (1/9, 1/7, 0)", "equivalent_wavevectors": 4, "frequency_cm-1": 10, "speed_km_per_s": 1.8, "lifetime_ps": 30, "percent_of_heat": 1.1}, {"branch": 2, "at": "q = (1/9, 1/7, −1/11)", "equivalent_wavevectors": 4, "frequency_cm-1": 13, "speed_km_per_s": 2.2, "lifetime_ps": 19, "percent_of_heat": 1.0}, {"branch": 3, "at": "q = (1/9, 1/7, 0)", "equivalent_wavevectors": 4, "frequency_cm-1": 14, "speed_km_per_s": 2.2, "lifetime_ps": 17, "percent_of_heat": 1.0}], "heat_capacity_weighted_anharmonic_linewidth_percent_of_frequency": 5.0, "cubic_forces_at_classical_thermal_displacements_percent_of_harmonic": 27, "four_phonon_percent_of_heat_carrying_phonons_scattering": 16, "tunnelling_percent_of_conductivity": 17}, "structure": {"cell": {"a": 7.855, "b": 11.091, "c": 6.358, "beta": 91.26}, "sites": [["Cs", "8j", 0.1497, 0.3306, 0.251], ["Cu", "2a", 0, 0, 0], ["Ag", "2c", 0, 0, 0.5], ["As", "4i", 0.2325, 0, 0.2322]], "relaxed_in": "r²SCAN+rVV10", "starting_structure": "a calculated one from the Open Quantum Materials Database"}, "ground_state": {"method": "r²SCAN+rVV10", "program": "dft", "energy_above_hull_meV_per_atom": 2, "magnetic_order": "none"}, "notes_on_the_results": {"notes": ["The conductivity would be 19% higher without four-phonon scattering, and 1% lower in the relaxation-time approximation.", "Our own correction for the longest sound waves, which phono3py's mesh samples poorly, gives 7% of the conductivity.", "The grains' walls are taken to scatter every phonon. The conductivity in grains includes 0.12 W/(m K) of tunnelling, which was calculated again with the walls' scattering added to the modes' widths. The values by axis within one grain include tunnelling.", "Tunnelling isn't calculated again for the mean values without four-phonon scattering and with one isotope of each element, but is held at 0.12 W/(m K).", "By the fitted force constants, the lowest optical mode at Γ is 39 cm⁻¹, moving the atoms mostly along b, with 91% of its kinetic energy on Cs; and the lowest mode of the waves that double the cell, at q = (1/2, 1/2, 1/2), is 24 cm⁻¹, with 40% of its kinetic energy on Cs, 37% on As and 23% on Cu. Under 40 cm⁻¹ the fit can be off by tens of cm⁻¹, and can hide a weak instability. A mode can be low because its atoms are heavy, so these shares needn't show which atom is held most loosely.", "At 300 K its phonons are strongly damped. Heat then also shifts their frequencies, which is left out, and can change the value by a third or more.", "A separate calculation of its harmonic spectrum, by frozen waves, found no imaginary mode at its own wavevectors."]}, "run_times": {"this_property": ["Drawing of randomly displaced supercells: 2 s on 4 vCPUs (AMD EPYC).", "r²SCAN+rVV10 single point, 152 runs: from 9 s (24 atoms, 12 k-points) to 54 s (40 atoms, 16 k-points) on 16 vCPUs, summing to 50 min.", "r²SCAN+rVV10 single point, 30 runs (24 atoms): from 28 s (2×2×2 k-mesh) to 46 s (9 k-points) on 4 vCPUs (Intel Xeon), summing to 18 min.", "r²SCAN DFPT permittivity and Born charges with their ground state (8 atoms, 80 k-points, further k-points of its own for the field's response): 20 s on 16 vCPUs (AMD EPYC).", "phono3py and FourPhonon, phonon Boltzmann transport with three-phonon scattering and randomly sampled four-phonon processes, after a fit of force constants to given forces (8 atoms, 1,386 three-phonon q-points): 6.9 min on 16 vCPUs (AMD EPYC).", "Together these used 17 vCPU-hours."]}}